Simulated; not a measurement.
{"formula": "NbMnRuSi", "space_group": "F-43m", "property": "orbital make-up of the electronic states", "method": {"name": "r²SCAN, with Löwdin's projections of the states", "program": "our DFT code", "known_error": "In our tests on 61 crystals, our DFT code and VASP agreed within 0.05 eV on a centre and 1 point on a share nine times in ten, but another choice of orbitals often changes a share by 10 to 60% of itself, and typically moves a centre by 0.1 eV, or by 0.3 for an early metal's d and 0.7 for a metal's p."}, "notes": ["Our DFT code projects the states on free atoms' orbitals, made orthogonal by Löwdin's method, and our own script averages over energy, so counts and shares are approximate.", "A shell's centre is the mean energy of the middle 80% of its filled states, over all its element's atoms, and its marks are the means around their 10% and 90% points. Its count includes its share of the bonds, so a formally empty shell has one too.", "Energies are from the Fermi level, and states are counted down to −12 eV, or −17 for Nb 4d and Si 3p. A shell may have gaps between its marks, so its centre is a mean and needn't be a level. Weight in a distant band can pull a mark far out, and the centre too.", "Densities of states are of both spins, and are converged to about 5%, except beside narrow peaks and in dips. Those at the Fermi level are averaged over about 0.1 eV, so beside a steep edge they take in its tail.", "The rest of the states lies in shells that aren't named, such as most elements' outer s, or in no orbital, as between the atoms. Most metals' empty p shells aren't projected on, so their neighbours' counts and shares take in part of that weight."], "values": {"filled_shells": {"Nb 4d": {"electrons_per_atom": 4.1, "centre_eV": -3.49, "lower_mark_eV": -6.5, "upper_mark_eV": -1.7}, "Mn 3d": {"electrons_per_atom": 6.1, "centre_eV": -1.47, "lower_mark_eV": -4.0, "upper_mark_eV": -0.5}, "Ru 4d": {"electrons_per_atom": 7.4, "centre_eV": -3.35, "lower_mark_eV": -5.6, "upper_mark_eV": -1.1}, "Si 3p": {"electrons_per_atom": 2.9, "centre_eV": -4.52, "lower_mark_eV": -6.3, "upper_mark_eV": -2.0}}, "states_at_the_fermi_level_per_eV_per_atom": 0.056, "mean_states_per_eV_per_atom_in_ranges_from_the_fermi_level": {"−1.5 to 0 eV": 0.99, "−0.3 to 0 eV": 0.19, "0 to 0.3 eV": 0.035, "0 to 1.5 eV": 0.6}, "shares_at_the_fermi_level_percent": {"Nb 4d": 38, "Mn 3d": 37, "Ru 4d": 18, "Si 3p": 2, "the rest": 6}, "states_at_the_fermi_level_per_eV_per_atom_of_its_element": {"Nb 4d": 0.084, "Mn 3d": 0.082, "Ru 4d": 0.04, "Si 3p": 0.004}}, "structure": {"cell": {"a": 5.969}, "sites": [["Nb", "4a", 0, 0, 0], ["Mn", "4c", 0.25, 0.25, 0.25], ["Ru", "4d", 0.75, 0.75, 0.75], ["Si", "4b", 0.5, 0.5, 0.5]], "relaxed_in": "r²SCAN", "starting_structure": "a calculated one from the Open Quantum Materials Database"}, "ground_state": {"method": "r²SCAN", "program": "our DFT code", "energy_above_hull_meV_per_atom": 129, "magnetic_order": "none"}, "notes_on_the_results": {"notes": ["Within 1.5 eV of the Fermi level the density of states, per eV and atom and averaged over about 0.1 eV, is highest (2.69) at +1.30 eV. Within 1.5 eV of the Fermi level it is lowest (0.032) at +0.15 eV."]}, "run_times": {"this_property": ["Our DFT code, r²SCAN single point with density of states (4 atoms, 10×10×10 k-mesh, 19×19×19 k-mesh for the density of states): 12 s on 4 vCPUs (AMD EPYC)."]}}